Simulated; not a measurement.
{"material": "amorphous Ge₂₆Te₅₀Se₂₄", "nominal_atomic_percent": {"Ge": 26.0, "Se": 24.0, "Te": 50.0}, "how_its_cells_were_made": "A learned potential (a NEP) cooled 6 melts of about 100 atoms (starting temperature 1200 K) at 0.7 K/ps, under 0.3 GPa, and another, PET-MAD, annealed them. VASP, in r²SCAN+rVV10 without spin, then relaxed each glass's atoms and volume at 0 K. The melts were cooled under a load, which was chosen to bring six trial glasses near their measured densities. So fast a quench leaves more disorder than a real glass has, and the composition may really crystallise or unmix.", "cell": "Number 1 of 6. One cell's values scatter about the glass's.", "atoms_in_the_cell": {"Ge": 26, "Se": 24, "Te": 50}, "structure": {"method": "A learned potential's quench, last relaxed in r²SCAN+rVV10 by our DFT code.", "cubic_cell_side_angstrom": 15.062, "positions_angstrom": {"Ge": [[9.28, 2.19, 1.89], [14.01, 6.25, 8.89], [2.81, 10.49, 5.84], [8.07, 7.03, 14.55], [10.96, 5.94, 1.36], [1.7, 3.42, 0.25], [13.55, 4.18, 14.29], [4.79, 12.72, 0.4], [13.17, 2.74, 5.23], [0.8, 4.96, 7.91], [9.78, 0.56, 5.41], [9.47, 5.63, 6.5], [6.73, 2.53, 4.77], [11.96, 12.12, 11.78], [5.15, 7.29, 12.72], [10.81, 14.75, 9.43], [0.79, 1.51, 12.62], [13.44, 9.16, 9.92], [3.54, 8.92, 10.63], [0.14, 1.59, 0.87], [7.34, 8.16, 6.06], [5.49, 5.2, 7.1], [3.7, 10.05, 2.05], [3.65, 2.64, 8.69], [13.54, 11.94, 4.14], [3.66, 6.94, 6.97]], "Se": [[7.19, 6.66, 7.89], [9.25, 7.48, 4.88], [5.86, 4.76, 4.75], [13.49, 8.25, 7.71], [2.81, 7.58, 12.51], [9.54, 7.89, 1.13], [5.93, 3.37, 8.54], [6.08, 8.37, 14.64], [9.23, 4.56, 2.38], [11.69, 5.65, 14.15], [2.75, 2.7, 13.29], [12.8, 13.95, 10.47], [15.0, 10.89, 10.41], [0.32, 14.94, 14.32], [5.84, 8.39, 10.73], [2.43, 8.34, 8.55], [3.44, 10.85, 14.9], [14.02, 7.15, 11.1], [8.77, 2.63, 5.99], [7.02, 1.73, 2.52], [0.42, 5.39, 14.97], [14.86, 13.29, 5.6], [15.05, 3.43, 3.8], [12.99, 2.51, 0.83]], "Te": [[7.2, 11.77, 0.74], [11.09, 0.84, 3.17], [4.72, 14.32, 13.46], [7.26, 4.56, 15.02], [11.05, 10.2, 10.27], [3.38, 3.73, 2.19], [9.51, 1.9, 14.35], [11.78, 0.11, 7.04], [12.84, 6.59, 3.02], [4.33, 12.48, 6.71], [12.45, 10.96, 0.65], [8.96, 12.92, 9.38], [4.97, 8.1, 4.96], [5.62, 12.44, 11.68], [4.49, 6.04, 1.19], [5.89, 4.74, 12.55], [14.67, 2.68, 7.65], [2.2, 11.81, 3.39], [11.52, 0.04, 14.33], [4.06, 13.85, 2.63], [9.07, 7.52, 12.21], [14.92, 9.64, 3.96], [7.19, 14.88, 8.61], [5.74, 10.88, 8.41], [3.11, 11.5, 10.9], [0.35, 11.18, 6.95], [13.48, 13.2, 1.88], [10.12, 12.83, 13.48], [11.37, 10.81, 5.07], [8.04, 13.69, 5.2], [1.64, 6.02, 5.68], [8.45, 5.23, 10.79], [5.1, 0.69, 5.67], [8.12, 10.35, 7.13], [14.64, 9.3, 1.15], [1.2, 0.11, 10.46], [14.08, 11.08, 12.91], [3.86, 0.49, 10.14], [2.49, 7.76, 2.27], [2.5, 4.66, 9.84], [13.86, 3.07, 11.96], [9.99, 2.01, 10.48], [9.53, 12.11, 3.52], [2.79, 2.03, 6.28], [10.44, 6.54, 9.06], [12.2, 4.35, 8.69], [6.18, 10.39, 2.95], [7.46, 1.1, 11.05], [0.69, 1.02, 3.35], [12.24, 5.35, 5.45]]}}, "density": {"method": "The volume that VASP's r²SCAN+rVV10 gave after the learned potential's quench.", "known_error": "It was about 4% under the measured density in 32 chalcogenide glasses and films.", "g_per_cm3": 4.94}, "thermal_conductivity": {"method": "Calculated by the harmonic theory of Allen and Feldman, in r²SCAN+rVV10 without spin, by our plane-wave PAW DFT code. That relaxed the cell's atoms again at its volume, to 0.003 eV/Å, and found its force constants by perturbation theory, at 300 eV and Γ. They were interpolated to 4×4×4 wavevectors, with the long-ranged forces of the Born charges. A mode's diffusivity sums its couplings to the others by the heat flux, and we gave that sum's delta function a Gaussian's standard deviation of 0.31 meV, which is four spacings of the lower half of the modes. The modes have Bose–Einstein statistics, and the structure is frozen at every temperature. Anharmonicity, the long free paths of sound waves, any electrons' heat and a film's interfaces are left out.", "known_error": "It usually reads low, and it failed its check on changes. For about 35 chalcogenide glasses and films at room temperature, it gave a median of about 0.75 of the measured value, and 0.6 to 1.15 for eight in ten. Most bulk selenides read about 0.7, as did Ge₂Sb₂Te₅, the best-measured film, while one laboratory's films and two Te-rich glasses mostly read high. It followed the changes among bulk Ge–Ga–Se glasses, but among like tellurides it did worse than assuming none. Other temperatures are unchecked, and many such glasses soften or crystallise below 600 K.", "at_300_k_w_per_m_k": 0.113, "along_x_y_and_z_at_300_k_w_per_m_k": [0.118, 0.0999, 0.122], "by_temperature_w_per_m_k": {"100 K": 0.106, "150 K": 0.11, "200 K": 0.112, "250 K": 0.113, "300 K": 0.113, "400 K": 0.114, "500 K": 0.114, "600 K": 0.114}}, "dielectric_response": {"method": "Perturbation theory in r²SCAN+rVV10 by our DFT code, on one shifted k-point, with the ions' part from the harmonic modes at Γ. One soft mode can dominate that part in a cell.", "known_error": "These weren't checked against measurements, and defect levels in a quenched cell's gap can inflate them. In 99 chalcogenide cells the electronic constant was a median 6% above that of a method in VASP, and the static one 9%. In this cell, the program warned that the k-points may be too few for this response.", "electronic_dielectric_constant": 10.7, "static_dielectric_constant": 16.7, "mean_born_charges_e": {"Ge": 2.18, "Se": -1.52, "Te": -0.41}}, "run_times": ["r²SCAN+rVV10 relaxation, perturbation theory with a field and Allen–Feldman sums in our DFT code (100 atoms): 2,770 s on 16 vCPUs (AMD EPYC)."]}